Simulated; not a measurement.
{"conductor": "Os (hcp)", "space_group": "P6_3/mmc (194)", "shape": "a free-standing (10-10) film with both faces ending in Os that, as cut, lies 0.79 Å above the next layer", "atoms_in_the_bare_cut's_repeat": "Os6", "nominal_thickness_nm_at_r²SCAN's_lattice": 0.71, "series": ["The (10-10) films of Os (hcp) with both faces ending in Os that, as cut, lies 0.79 Å above the next layer", "Conductors' bare films of about 0.7 nm in thickness"], "about": "The ballistic conductance counts the channels that are open along the current, with the atoms at rest. It's the most that this perfect periodic structure could pass, with ideal contacts, and isn't a resistivity: a real line conducts far less once it's longer than a mean free path, and roughness can scatter its surface's states most.", "method": "Plane-wave PAW DFT in VASP, in r²SCAN, PBEsol, RPBE and PBEsol+SOC, at 450 eV, with the datasets Os, about 15 Å of vacuum and no dipole correction. The structure is r²SCAN's, and in PBEsol and RPBE it's scaled evenly to that method's own bulk volume, without being relaxed again. PBEsol+SOC adds spin–orbit coupling to PBEsol's converged potential, without further self-consistency. The self-consistent run, which gives the work function, has a Gaussian smearing of 0.06 eV, and k-points that span 60 Å or more. In its fixed potential we took the bands and their slopes at 1587 k-points in r²SCAN, on a mesh that is 3 times as fine near the Fermi level. Our own script then continued each level linearly across its cell of that mesh, found the chemical potential at 300 K, and averaged the number of open channels over the electrons' energies. The bulk's values are calculated likewise, along the same direction. The nominal thickness is that of a layer that holds the conductor's atoms at the bulk's mean volume for an atom. The excess energy is at 0 K, over as much of the bulk crystal as its atoms make. 1 fΩ m² is 10⁻¹⁵ Ω m², and one quantum is 77.5 µS.", "structure_found_by": "It's a flat cut through the crystal. It keeps r²SCAN's bulk lattice along its plane, in the shortest repeat. PBEsol relaxed all its atoms, both as cut and from a shaken start with no symmetry. The shaken one ended no lower, to within 4 meV, so r²SCAN then relaxed the other. Longer repeats and other packings weren't searched, so it needn't be the lowest form, and a real film might reconstruct or break up. r²SCAN's relaxation has 0.1 eV of smearing, and k-points that span 40 Å or more. With those it also tried a start with parallel moments and one with mixed signs. The cell is 0.005 eV lower with moments, so it was relaxed again with them, and the other methods start from those. Each method's final run also started from larger moments, whose state is taken, with no further relaxation, if it's over 3 meV lower. Another magnetic order may be lower still.", "tests": "Our sums gave free electrons' exact conductance within 1% in one, two and three dimensions, but they can miscount at a node or a small gap, usually upwards, unless the mesh there is very fine. Several metals' bulk conductances are within about 1% of those that a second code, our DFT code, gave by another method, and CoSi's and CuAl2's within 3%. A finer mesh moved most tested bulks' by at most about 1%. In seven films, of Cu, Ru, Mo, NiAl, MoP, CoSi and NbAs, a cutoff of 600 eV, 5 Å more vacuum, denser k-points or a finer mesh for the bands moved r²SCAN's conductance by at most 1.1%, its excess energy by 0.4% and its work function by 0.03 eV (0.7%). ", "lab_check": "The conductance hasn't been checked against measurements. The work functions missed our check, on 24 clean faces of ten elements, in films of 1.5 nm or more, against Derry, Kern and Worth's recommended values (as arXiv:1902.07811 quotes them). On average r²SCAN's were 0.28 eV (5.9%) off, PBEsol's 0.20 eV (4.2%) and RPBE's 0.41 eV (8.7%), mostly too low, where our mark was 5%. Their changes between faces were 38 to 43% off, against a mark of 35%, though about 89% had the right sign.", "doubts": ["Some of these results are doubtful; see the notes after them."], "results": {"r²SCAN": {"ballistic_conductance_along": {"[1-210]": {"in_quanta_of_2e2_over_h_per_nm_of_width": 14.9, "per_area_of_the_cross_section_per_fOhm_m2": 1.62, "the_bulk's_per_fOhm_m2": 1.17, "over_the_bulk's": 1.38, "quanta_with_the_chemical_potential_shifted_by_eV": {"-0.2": 14.7, "-0.1": 14.8, "+0.1": 14.8, "+0.2": 14.3}, "percent_in_the_up_spin": 45, "conductivity_over_the_bulk's_if_all_states_had_one_lifetime": 0.961}, "[0001]": {"in_quanta_of_2e2_over_h_per_nm_of_width": 11.4, "per_area_of_the_cross_section_per_fOhm_m2": 1.24, "the_bulk's_per_fOhm_m2": 1.44, "over_the_bulk's": 0.861, "quanta_with_the_chemical_potential_shifted_by_eV": {"-0.2": 11.8, "-0.1": 12.1, "+0.1": 10.5, "+0.2": 10.0}, "percent_in_the_up_spin": 51, "conductivity_over_the_bulk's_if_all_states_had_one_lifetime": 0.456}}, "density_of_states_at_the_chemical_potential_per_eV_and_atom_of_the_conductor": 1.12, "the_bulk's_density_of_states": 0.577, "work_function_eV": 5.2, "excess_energy_eV_per_atom": 0.892, "excess_energy_per_nominal_surface_J_m2": 3.62, "moments_in_the_atoms'_spheres_muB": {"least": -0.01, "most": 0.28, "sum": 0.6}}, "PBEsol": {"lengths_scaled_by": 0.9967, "ballistic_conductance_along": {"[1-210]": {"in_quanta_of_2e2_over_h_per_nm_of_width": 15.8, "per_area_of_the_cross_section_per_fOhm_m2": 1.73, "the_bulk's_per_fOhm_m2": 1.19, "over_the_bulk's": 1.45, "quanta_with_the_chemical_potential_shifted_by_eV": {"-0.2": 15.0, "-0.1": 16.2, "+0.1": 13.9, "+0.2": 13.5}, "conductivity_over_the_bulk's_if_all_states_had_one_lifetime": 0.935}, "[0001]": {"in_quanta_of_2e2_over_h_per_nm_of_width": 13.4, "per_area_of_the_cross_section_per_fOhm_m2": 1.47, "the_bulk's_per_fOhm_m2": 1.45, "over_the_bulk's": 1.01, "quanta_with_the_chemical_potential_shifted_by_eV": {"-0.2": 11.0, "-0.1": 12.3, "+0.1": 11.4, "+0.2": 10.7}, "conductivity_over_the_bulk's_if_all_states_had_one_lifetime": 0.491}}, "density_of_states_at_the_chemical_potential_per_eV_and_atom_of_the_conductor": 1.37, "the_bulk's_density_of_states": 0.59, "work_function_eV": 5.31, "excess_energy_eV_per_atom": 0.933, "excess_energy_per_nominal_surface_J_m2": 3.81, "moments_in_the_atoms'_spheres_muB": "none"}, "RPBE": {"lengths_scaled_by": 1.0085, "ballistic_conductance_along": {"[1-210]": {"in_quanta_of_2e2_over_h_per_nm_of_width": 15.6, "per_area_of_the_cross_section_per_fOhm_m2": 1.68, "the_bulk's_per_fOhm_m2": 1.17, "over_the_bulk's": 1.44, "quanta_with_the_chemical_potential_shifted_by_eV": {"-0.2": 14.8, "-0.1": 15.9, "+0.1": 13.7, "+0.2": 13.4}, "conductivity_over_the_bulk's_if_all_states_had_one_lifetime": 0.922}, "[0001]": {"in_quanta_of_2e2_over_h_per_nm_of_width": 13.2, "per_area_of_the_cross_section_per_fOhm_m2": 1.42, "the_bulk's_per_fOhm_m2": 1.41, "over_the_bulk's": 1.01, "quanta_with_the_chemical_potential_shifted_by_eV": {"-0.2": 10.9, "-0.1": 12.0, "+0.1": 11.1, "+0.2": 10.6}, "conductivity_over_the_bulk's_if_all_states_had_one_lifetime": 0.491}}, "density_of_states_at_the_chemical_potential_per_eV_and_atom_of_the_conductor": 1.46, "the_bulk's_density_of_states": 0.629, "work_function_eV": 5.04, "excess_energy_eV_per_atom": 0.79, "excess_energy_per_nominal_surface_J_m2": 3.15, "moments_in_the_atoms'_spheres_muB": "none"}, "PBEsol+SOC": {"lengths_scaled_by": 0.9967, "ballistic_conductance_along": {"[1-210]": {"in_quanta_of_2e2_over_h_per_nm_of_width": 12.9, "per_area_of_the_cross_section_per_fOhm_m2": 1.41, "the_bulk's_per_fOhm_m2": 1.13, "over_the_bulk's": 1.25, "quanta_with_the_chemical_potential_shifted_by_eV": {"-0.2": 12.8, "-0.1": 14.1, "+0.1": 12.0, "+0.2": 11.5}, "conductivity_over_the_bulk's_if_all_states_had_one_lifetime": 0.742}, "[0001]": {"in_quanta_of_2e2_over_h_per_nm_of_width": 10.7, "per_area_of_the_cross_section_per_fOhm_m2": 1.17, "the_bulk's_per_fOhm_m2": 1.39, "over_the_bulk's": 0.84, "quanta_with_the_chemical_potential_shifted_by_eV": {"-0.2": 8.97, "-0.1": 10.5, "+0.1": 9.22, "+0.2": 8.15}, "conductivity_over_the_bulk's_if_all_states_had_one_lifetime": 0.366}}, "density_of_states_at_the_chemical_potential_per_eV_and_atom_of_the_conductor": 1.33, "the_bulk's_density_of_states": 0.603}}, "agreement_on_the_conductance_per_area": {"[1-210]": {"range_across_methods_as_percent_of_their_mean": 20, "it_is": "above the bulk's in every method"}, "[0001]": {"range_across_methods_as_percent_of_their_mean": 22, "it_is": "within 3% of the bulk's in at least one method"}}, "inside_the_film": {"about": "In r²SCAN. The shares of the conductance along [1-210] weigh each state by its projections on the atoms' spheres, which favour d orbitals.", "layers": 6, "spacings_of_the_top_layers_in_the_bulk_and_here_A": [[0.791, 0.635], [1.582, 1.632], [0.791, 0.723]], "percent_of_the_conductance_by_layer_from_the_top": [["Os", 20.9], ["Os", 14.8], ["Os", 14.3], ["Os", 14.3], ["Os", 14.8], ["Os", 20.9]]}, "structure_in_r²SCAN": {"repeat_A": [[2.7405, 0.0, 0.0], [0.0, 4.3192, 0.0]], "currents'_directions": {"[1-210]": [1.0, 0.0, 0.0], "[0001]": [0.0, 1.0, 0.0]}, "atoms_A": [["Os", 1.37, 3.239, 7.622], ["Os", 0.0, 1.08, 8.256], ["Os", 0.0, 3.239, 9.889], ["Os", 1.37, 1.08, 10.611], ["Os", 1.37, 3.239, 12.244], ["Os", 0.0, 1.08, 12.878]], "their_moments_muB": [0.29, 0.0, 0.04, 0.04, 0.0, 0.29]}, "notes_on_the_results": {"doubts": ["It has moments in r²SCAN, unlike the bulk in these runs. r²SCAN tends to overestimate a metal's moments, so they may be too large or spurious.", "The methods differ by over half on the largest moment, which is part of their spread."]}, "run_times": ["r²SCAN relaxation of a bulk crystal, in VASP, 2 runs (2 atoms): 18 to 80 s each on 16 vCPUs (AMD EPYC, Intel Xeon).", "r²SCAN bands of a bulk crystal, in VASP (2 atoms): 145 s on 16 vCPUs (AMD EPYC).", "PBEsol relaxation of a bulk crystal, in VASP, 2 runs (2 atoms): 9 to 31 s each on 16 vCPUs (AMD EPYC, Intel Xeon).", "PBEsol bands of a bulk crystal, in VASP (2 atoms): 44 s on 16 vCPUs (Intel Xeon).", "RPBE relaxation of a bulk crystal, in VASP, 2 runs (2 atoms): 13 to 30 s each on 16 vCPUs (AMD EPYC, Intel Xeon).", "RPBE bands of a bulk crystal, in VASP (2 atoms): 77 s on 16 vCPUs (AMD EPYC).", "PBEsol bands with spin–orbit coupling of a bulk crystal, in VASP (2 atoms): 180 s on 16 vCPUs (Intel Xeon).", "PBEsol relaxation of a film, in VASP, 2 runs (6 atoms): 74 to 96 s each on 16 vCPUs (AMD EPYC, Intel Xeon).", "r²SCAN relaxation of a film, in VASP, 2 runs (6 atoms): 133 to 421 s each on 16 vCPUs (AMD EPYC, Intel Xeon).", "r²SCAN single point of a film, in VASP, 3 runs (6 atoms): 401 to 550 s each on 16 vCPUs (AMD EPYC).", "r²SCAN bands of a film, in VASP (6 atoms): 7,898 s on 16 vCPUs (AMD EPYC).", "r²SCAN single point of a bulk crystal, in VASP (2 atoms): 91 s on 16 vCPUs (AMD EPYC).", "PBEsol bands of a film, in VASP (6 atoms): 2,281 s on 16 vCPUs (AMD EPYC).", "PBEsol single point of a film, in VASP (6 atoms): 211 s on 16 vCPUs (Intel Xeon).", "PBEsol single point of a bulk crystal, in VASP (2 atoms): 35 s on 16 vCPUs (Intel Xeon).", "RPBE bands of a film, in VASP (6 atoms): 2,952 s on 16 vCPUs (AMD EPYC).", "RPBE single point of a film, in VASP (6 atoms): 140 s on 16 vCPUs (AMD EPYC).", "RPBE single point of a bulk crystal, in VASP (2 atoms): 29 s on 16 vCPUs (Intel Xeon).", "PBEsol bands with spin–orbit coupling of a film, in VASP (6 atoms): 4,930 s on 16 vCPUs (Intel Xeon)."]}